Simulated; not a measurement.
{"material": "amorphous Al₆₃Y₃₇ oxide", "nominal_atomic_percent": {"Al": 25.2, "O": 60.0, "Y": 14.8}, "how_its_cells_were_made": "The learned potential PET-MAD-S 1.6 cooled 6 melts of about 100 atoms (starting temperature 3500 to 4100 K) at 77 to 91 K/ps, with its pressure corrected to DFT's, to 45% of their starting temperature, and then to 300 K in a few ps. VASP, in r²SCAN+rVV10 without spin, then relaxed each glass's atoms and volume at 0 K. Springs kept the hot anions from pairing. So fast a quench leaves more disorder than a real glass has, and the composition may really crystallise or unmix.", "cell": "Number 1 of 6. One cell's values scatter about the glass's.", "atoms_in_the_cell": {"Al": 25, "O": 60, "Y": 15}, "structure": {"method": "A learned potential's quench, last relaxed in r²SCAN+rVV10 by our DFT code.", "cubic_cell_side_angstrom": 10.621, "positions_angstrom": {"Al": [[4.93, 7.38, 10.12], [0.79, 6.7, 2.96], [4.72, 2.78, 2.29], [4.74, 7.69, 6.84], [9.3, 5.4, 0.77], [5.99, 4.54, 6.66], [2.45, 6.91, 9.06], [6.13, 4.9, 1.02], [2.87, 4.54, 7.03], [0.58, 7.51, 0.24], [7.31, 5.85, 9.13], [6.84, 3.39, 3.89], [9.46, 9.9, 0.81], [1.82, 9.64, 2.32], [7.3, 9.51, 6.01], [4.34, 10.17, 1.25], [9.51, 9.21, 3.9], [6.85, 0.59, 1.15], [9.26, 1.55, 3.3], [5.47, 6.08, 4.43], [1.77, 1.9, 2.49], [1.23, 0.57, 0.03], [1.55, 1.99, 7.59], [2.84, 4.72, 3.75], [5.39, 9.35, 3.69]], "O": [[6.91, 1.52, 10.13], [6.18, 9.89, 2.22], [2.77, 1.19, 6.51], [3.82, 9.2, 2.74], [8.41, 8.5, 5.09], [5.77, 7.63, 3.77], [9.5, 4.44, 6.32], [4.46, 5.23, 3.32], [2.4, 6.69, 4.03], [1.64, 5.11, 2.44], [10.08, 0.39, 10.03], [0.37, 10.44, 1.59], [3.46, 8.67, 6.17], [0.66, 8.86, 3.96], [6.3, 8.49, 7.03], [1.82, 3.62, 8.19], [7.74, 5.67, 1.48], [2.22, 6.12, 7.46], [10.19, 3.92, 0.62], [3.03, 3.05, 2.94], [1.61, 2.15, 0.76], [10.4, 6.19, 4.38], [8.9, 9.0, 2.32], [7.17, 5.59, 7.43], [9.43, 2.97, 8.5], [6.42, 4.52, 9.9], [0.98, 9.57, 6.81], [0.3, 2.05, 6.3], [1.65, 7.92, 1.69], [1.74, 0.88, 8.94], [5.36, 2.42, 4.06], [9.47, 0.26, 4.47], [8.4, 1.22, 1.82], [5.48, 6.6, 1.1], [8.95, 5.74, 9.68], [10.28, 6.59, 1.56], [8.14, 10.44, 7.3], [0.26, 2.26, 3.31], [2.66, 10.3, 0.72], [4.46, 3.85, 7.43], [9.78, 8.44, 10.41], [5.02, 1.24, 1.28], [7.71, 9.88, 0.19], [8.46, 2.81, 4.25], [6.41, 3.55, 2.16], [6.75, 4.93, 4.84], [3.4, 6.46, 10.51], [6.67, 7.42, 9.61], [4.92, 0.6, 8.22], [10.08, 7.15, 7.25], [4.34, 3.79, 0.71], [4.87, 6.08, 6.09], [5.99, 10.31, 5.06], [4.97, 9.13, 10.58], [1.04, 6.01, 9.91], [2.26, 4.26, 5.37], [1.55, 8.44, 9.31], [2.27, 0.46, 3.33], [4.11, 7.7, 8.5], [6.62, 2.84, 6.62]], "Y": [[0.09, 3.98, 4.69], [10.12, 9.15, 8.33], [6.51, 9.87, 8.95], [8.71, 2.16, 6.7], [1.44, 7.57, 5.82], [7.31, 7.92, 1.31], [10.43, 4.97, 8.29], [1.98, 4.28, 0.46], [9.04, 2.29, 10.43], [8.61, 6.38, 5.83], [4.92, 1.49, 6.04], [5.19, 2.66, 9.54], [3.65, 7.04, 2.17], [2.97, 9.9, 8.06], [1.1, 0.35, 5.14]]}}, "density": {"method": "The volume that VASP's r²SCAN+rVV10 gave after the learned potential's quench.", "known_error": "It was 4% from the measured density (root mean square) in 45 oxide glasses and dense films.", "g_per_cm3": 4.11}, "thermal_conductivity": {"method": "Calculated by the harmonic theory of Allen and Feldman, in r²SCAN+rVV10 without spin, by our plane-wave PAW DFT code. That relaxed the cell's atoms again at its volume, to 0.003 eV/Å, and found its force constants by perturbation theory, at 500 eV and Γ. They were interpolated to 4×4×4 wavevectors, with the long-ranged forces of the Born charges. A mode's diffusivity sums its couplings to the others by the heat flux, and we gave that sum's delta function a Gaussian's standard deviation of 1.3 meV, which is four spacings of the lower half of the modes. The modes have Bose–Einstein statistics, and the structure is frozen at every temperature. Anharmonicity, the long free paths of sound waves, any electrons' heat and a film's interfaces are left out.", "known_error": "It usually reads low, and it failed its check on films. For about 55 bulk oxide glasses at room temperature, it gave a median 0.8 of the measured value, and 0.65 to 1.1 for eight in ten. About a quarter of those were measured as diffusivities, which we multiplied by our own heat capacities. For 19 oxide and nitride films the median was 0.8 too, but that range was 0.5 to 1.6, and it predicted the changes between one laboratory's films no better than assuming none. In–Zn and In–Ga–Zn oxides read 0.45 to 0.75, and no oxide of Hf or Zr could be checked. Other temperatures are nearly unchecked, and the cold values can be much lower still, as Si₃N₄'s was at 100 K.", "at_300_k_w_per_m_k": 1.1, "along_x_y_and_z_at_300_k_w_per_m_k": [1.13, 1.1, 1.06], "by_temperature_w_per_m_k": {"100 K": 0.482, "150 K": 0.709, "200 K": 0.881, "250 K": 1.01, "300 K": 1.1, "400 K": 1.22, "500 K": 1.28, "600 K": 1.32}}, "dielectric_response": {"method": "Perturbation theory in r²SCAN+rVV10 by our DFT code, on a shifted 2×2×2 mesh, with the ions' part from the harmonic modes at Γ. One soft mode can dominate that part in a cell.", "known_error": "These weren't themselves checked against measurements. In 356 oxide cells both constants were a median 2% above those of a method in VASP, whose static constant erred by about 25% against measured oxides. That one was 1.6 to 1.8 times too high for five of nine films with much La or Zr, and only 0.4 to 0.6 of the four highest measured constants, those of Nb₂O₅, SrTa₂O₆, LaLuO₃ and a bismuth borate.", "electronic_dielectric_constant": 3.29, "static_dielectric_constant": 14.8, "mean_born_charges_e": {"Al": 2.76, "O": -2.06, "Y": 3.65}}, "run_times": ["r²SCAN+rVV10 relaxation, perturbation theory with a field and Allen–Feldman sums in our DFT code (100 atoms): 418 s on 16 vCPUs (AMD EPYC)."]}